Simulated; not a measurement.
{"formula": "ZrMo2O8", "space_group": "C2/m", "property": "relaxed structure and formation energy", "method": {"name": "r²SCAN+rVV10", "program": "dft", "known_error": "On layered crystals in our tests, it missed measured formation enthalpies by 0.08 eV per atom and volumes by 1.9% on average. Its competing phases and elements may have used one too. Put on one zero, their energies agreed within 0.13 meV per atom in nine of ten, but about one magnetic run in fifty ended in another state."}, "notes": ["A learned potential took the relaxation's first steps, and DFT finished it. No distortion of lower symmetry was looked for, except any that an order of spins or orbitals brings, so the crystal may be unstable against one.", "The hull is built from a list of measured and predicted phases of these elements, in the same method. Most of those were relaxed by a learned potential and then loosely by DFT, which in a few left the potential's cell as it was.", "In our tests the cohesive energies of 22 transition metals missed by 0.4 eV per atom on average, and a compound carries its elements' errors in proportion.", "A label such as O1 counts that element's sites, in the structure's order.", "In a wide-gap oxide of Ti, V, Nb, Ta, Mo or W, the gap in r²SCAN+rVV10 is typically 0 to 15% below the measured edge of absorption, by our tests."], "caution": "Some of these results are doubtful; see the notes after them.", "values": {"formation_energy_eV_per_atom": -2.539, "energy_above_hull_meV_per_atom": 26, "cohesive_energy_eV_per_atom": 6.25, "band_gap_eV": 3.31, "gap_is_direct": false, "least_direct_gap_eV": 3.47, "density_g_per_cm3": 4.35, "volume_Å3_per_atom": 14.27, "magnetic_order": "none", "dimensions_of_bonding": 3, "is_polar": false, "nearest_neighbours_Å": {"Mo–O": 1.72, "Zr–O": 2.07}, "neighbours": {"Zr": "6 O (4 at 2.07 and 2 at 2.10 Å) [ZrO₆ octahedron]", "Mo": "4 O (1 at 1.72, 1 at 1.78 and 2 at 1.79 Å) [MoO₄ tetrahedron, angles 104 to 118°]", "O1": "1 Mo at 1.78 Å and 1 Zr at 2.10 Å (Mo–O–Zr 139°)", "O2": "1 Mo at 1.72 Å", "O3": "1 Mo at 1.79 Å and 1 Zr at 2.07 Å (Mo–O–Zr 163°)"}, "shortest_distances_of_other_pairs_Å": {"Mo–Mo": 3.47, "Zr–Mo": 3.65}, "lowest_mixture_of_other_formulas": [{"formula": "MoO3", "space_group": "P2_1/c", "share_of_atoms": 0.727, "formation_energy_eV_per_atom": -2.094}, {"formula": "ZrO2", "space_group": "P2_1/c", "share_of_atoms": 0.273, "formation_energy_eV_per_atom": -3.802, "structure_is_from": "the Materials Project"}], "energy_above_that_mixture_meV_per_atom": 20}, "measured": ["Measured on Zr(MoO4)2 (phase not stated): density 3.9 g/cm³.", "Measured on ZrMo2O8 (monoclinic, C2/c): density 4.771 g/cm³ (powder, X-ray density, X-ray diffraction).", "Measured on ZrMo2O8 (C2/c): volume 13.00 Å³/atom (diffraction)."], "structure": {"cell": {"a": 9.713, "b": 6.024, "c": 5.383, "beta": 94.35}, "sites": [["Zr", "2a", 0, 0, 0], ["Mo", "4i", 0.3452, 0, 0.3172], ["O", "4i", 0.1612, 0, 0.284], ["O", "4i", 0.3882, 0, 0.6325], ["O", "8j", 0.107, 0.2446, 0.8243]], "relaxed_in": "r²SCAN+rVV10", "before_relaxation": {"source": "a calculated one from the Materials Project", "space_group": "C2/m", "cell": {"a": 10.096, "b": 5.917, "c": 5.983, "beta": 92.04}, "sites": [["Zr", "2a", 0, 0, 0], ["Mo", "4i", 0.3364, 0, 0.2953], ["O", "4i", 0.1635, 0, 0.2229], ["O", "4i", 0.3544, 0, 0.5785], ["O", "8j", 0.0913, 0.25, 0.8158]]}}, "notes_on_the_results": {"notes": ["The crystal's relaxation moved far from the starting structure.", "Through its 6 O, Zr shares corners with 6 Mo. Through its 4 O, Mo shares corners with 3 Zr.", "The strongest bonds, judged by their lengths, form layers, but the longer bonds between those add up to enough for the network to count as three-dimensional. They wouldn't if all were about 0.1 Å longer, so calling it three-dimensional says little about how firmly the layers hold.", "The formation energy is relative to ω-Zr (lower in r²SCAN+rVV10 than its usual form), bcc Mo and O₂ molecules.", "The crystal lies 26 meV per atom above another structure of this formula, a measured one (COD 1540280) in space group C2/c. That structure has a formation energy of −2.566 eV per atom and 12.9 Å³ per atom, and is listed with 22 atoms in its primitive cell. On its own mesh of k-points, that structure's gap is 3.3 eV in r²SCAN+rVV10.", "The MoO₃ in the mixture lies 24 meV per atom below a measured form, which is in space group Pnma (COD 9014987).", "No moments survive from a start with parallel spins.", "The band gap is indirect, from a point near k = (0, 0.25, 0) to the zone-boundary point k = (0, 0, 0.5). The least direct gap lies at Γ. Here k is in the reciprocal axes of the conventional cell."]}, "run_times": {"relaxation_and_ground_state": ["r²SCAN+rVV10 single point (11 atoms, 50 k-points, spin-polarised): 10 s on 4 vCPUs (AMD EPYC).", "r²SCAN+rVV10 single point (11 atoms, 240 k-points): 11 s on 16 vCPUs (AMD EPYC).", "r²SCAN+rVV10 relaxation, 2 runs (11 atoms): 6 s (72 k-points, 2 steps) and 11 s (50 k-points, 11 steps) on 16 vCPUs (AMD EPYC).", "r²SCAN+rVV10 single point with band energies (11 atoms, 72 k-points, bands at 123 k-points): 8 s on 16 vCPUs (AMD EPYC).", "r²SCAN+rVV10 single point with band energies (11 atoms, 72 k-points, bands at 19 k-points): 5 s on 4 vCPUs (AMD EPYC).", "Together these used 11 vCPU-minutes."]}}